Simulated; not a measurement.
{"molecule": "GaMe2(StBu)", "what": "The cross section and rate for the ionisation of (tert-butanethiolato)dimethylgallium by electrons, with its polarisability, in the gas", "formula": "C6H15GaS", "ligands": {"Me": "methyl", "StBu": "tert-butanethiolato"}, "about": "Each species is calculated as one molecule in vacuum, in its lowest form found. Molecules are chosen to fill series, and some have never been made.", "series": ["The ions of MMe2(StBu), in the gas", "The ions of GaMe2X, in the gas"], "method": {"structure": "The lowest form found of the neutral, a singlet, from starts that the learned potential OrbMol-v2 proposed. It was relaxed in ωB97X-D3(BJ), in PySCF.", "cross_section": "The binary-encounter-Bethe (BEB) model of Kim and Rudd (Phys. Rev. A 50, 3954), a formula with no fitted constant, on the binding and kinetic energies of Hartree–Fock orbitals from PySCF 2.15.1. Those are in def2-TZVP. The level with the largest share (96%) of the orbital that ωB97X-D3(BJ)'s ion lacks is moved to ωB97M-V's vertical ionisation energy, as is any that lies above that, and the others keep Hartree–Fock's energies, which are often too deep. The rates depend strongly on those levels, so they're rougher than the peak. It's the total over all the ions that a collision gives, but leaves out excitation followed by autoionisation. Orbitals of like energies are listed together. Atoms beyond Ne have that basis uncontracted, and SBKJC core potentials, after Huo and Kim (Chem. Phys. Lett. 319, 576). Ionisation from those cores is left out.", "on_G₀W₀'s_levels": "The same sum, on ωB97X-D3(BJ)'s orbitals in that basis, with their binding energies from PySCF's G₀W₀ (density-fitted, by analytic continuation), and with no level moved. Each estimates a band of the photoelectron spectrum, without spin–orbit coupling, though beyond about 20 eV a real band often breaks up into satellites. Levels that DFT puts deeper than 40 eV only keep DFT's energies, and are marked so. A level's make-up is Löwdin's, in the free atoms' orbitals.", "dipole_and_polarisability": "ωB97M-V without its VV10 term, in PySCF, with all electrons in x2c-TZVPPall and diffuse functions. The polarisability is the electronic part alone, from the dipole in small static fields."}, "checks_against_measurements": ["On 13 measured peak cross sections of main-group molecules (etchants, CO2 and halides of Si, Ga, Ge and Sn), BEB on Hartree–Fock's levels is off by a mean of 1.54 Å² (20.6%), and it misses the limits that were set beforehand (20% in values, 50% in their differences, and 85% of those with the right sign). Its mean signed error is -9.8%, and its largest is 3.71 Å². Its differences between related molecules are 38% off, and 10 of the 11 that are clearly not zero have the right sign. On those 13, BEB on G₀W₀'s levels is off by 22.7%, and misses the limits too. On 7 more (alcohols, oxides of nitrogen and C2H2), which are too few to judge, the two are off by 12.5% and 20.6%, or 16.1% and 19.5% with a rough value for SiMe4.", "The rates, and the cross sections away from the peak, aren't checked.", "On 240 measured photoelectron bands up to 20 eV, of 50 small closed-shell molecules with no metal (matched in order), G₀W₀ is off by a mean of 0.24 eV (1.6%) and at most 1.0 eV, which passes the limit of 3% that was set beforehand. On 58 measured first bands of closed shells, many with heavy atoms, G₀W₀ is off by a mean of 0.15 eV (1.3%) and at most 0.5 eV, which passes the limit of 3% that was set beforehand. Radicals' aren't checked.", "On 16 measured polarisabilities (of hydrides, halides, three metallocenes and OsO4), ωB97M-V is off by a mean of 0.31 Å³ (3.6%), which passes the limit of 6% that was set beforehand, as do its trends. It had no case like this one, so this counts as unchecked."], "vertical_ionisation_energy_eV": {"ωB97M-V": 8.64, "PBE0-D3(BJ)": 8.49, "r²SCAN-D4": 8.48, "B2GP-PLYP-D3(BJ)": 8.6}, "Hartree–Fock_orbitals_[binding_eV,kinetic_eV,electrons]": [[9.4, 21.1, 2, "moved to the ionisation energy"], [10.1, 27.7, 2], [10.6, 34.6, 2], [11.8, 28.7, 2], [13.0, 33.4, 4], [14.1, 27.8, 4], [14.6, 26.3, 6], [15.0, 25.3, 6], [16.6, 25.0, 6], [19.8, 33.3, 2], [24.5, 28.8, 2], [25.0, 33.9, 4], [25.5, 34.7, 4], [30.1, 36.7, 2], [31.6, 347.0, 10], [122.8, 166.8, 6], [178.7, 88.6, 2], [305.4, 435.9, 12]], "BEB_cross_section_Å²": {"10 eV": 0.33, "12 eV": 1.26, "15 eV": 3.29, "20 eV": 8.57, "30 eV": 16.0, "50 eV": 22.0, "70 eV": 23.1, "100 eV": 22.3, "200 eV": 17.6, "500 eV": 10.4, "1000 eV": 6.35}, "its_peak": {"eV": 72, "Å²": 23.1}, "BEB_rate_coefficient_for_Maxwellian_electrons_m³_per_s": {"kT = 2 eV": {"value": 6.8e-16, "with_the_methods'_highest_and_lowest_ionisation_energies": [6.8e-16, 7.2e-16]}, "kT = 3 eV": {"value": 5e-15, "with_the_methods'_highest_and_lowest_ionisation_energies": [5e-15, 5.2e-15]}, "kT = 5 eV": {"value": 3.2e-14, "with_the_methods'_highest_and_lowest_ionisation_energies": [3.2e-14, 3.2e-14]}, "kT = 10 eV": {"value": 1.6e-13, "with_the_methods'_highest_and_lowest_ionisation_energies": [1.6e-13, 1.6e-13]}}, "on_G₀W₀'s_levels": {"G₀W₀_levels_[binding_eV,kinetic_eV,electrons,make-up]": [[8.8, 22.2, 2, "85% S 3p"], [9.5, 29.8, 2, "62% S 3p, 22% C 2p"], [10.0, 37.1, 2, "68% C 2p"], [11.1, 29.4, 2, "44% C 2p, 32% S 3p"], [12.1, 33.9, 4, "70% C 2p, 26% H 1s"], [13.2, 29.3, 2, "57% C 2p, 41% H 1s"], [13.5, 28.7, 2, "58% C 2p, 27% H 1s"], [13.8, 27.1, 8, "59% C 2p, 36% H 1s"], [14.1, 25.3, 4, "55% C 2p, 28% H 1s"], [15.4, 25.7, 6, "62% C 2p, 24% H 1s"], [17.8, 34.6, 2, "32% C 2p, 24% C 2s"], [21.5, 44.0, 4, "36% C 2s, 28% H 1s"], [22.2, 37.3, 6, "43% C 2s, 30% H 1s"], [25.6, 341.8, 10, "97% Ga 3d"], [25.8, 37.7, 2, "58% C 2s"], [104.9, 165.6, 6, "100% Ga 3p", "DFT's"], [155.8, 87.9, 2, "99% Ga 3s", "DFT's"], [279.5, 435.5, 12, "99% C 1s", "DFT's"]], "BEB_cross_section_Å²": {"10 eV": 0.338, "12 eV": 1.44, "15 eV": 4.21, "20 eV": 10.2, "30 eV": 18.4, "50 eV": 24.7, "70 eV": 25.7, "100 eV": 24.7, "200 eV": 19.4, "500 eV": 11.4, "1000 eV": 6.99}, "its_peak": {"eV": 70, "Å²": 25.7}, "BEB_rate_coefficient_for_Maxwellian_electrons_m³_per_s": {"kT = 2 eV": 8e-16, "kT = 3 eV": 6e-15, "kT = 5 eV": 3.7e-14, "kT = 10 eV": 1.9e-13}, "agreement": "Its first level, at 8.83 eV, is 2% above ωB97M-V's vertical ionisation energy. Its peak is 11% above that on Hartree–Fock's levels, and its rate at kT = 3 eV is 19% above theirs."}, "in_ωB97M-V": {"dipole_moment_D": 1.72, "mean_polarisability_Å³": 19.1}, "atoms_in_ωB97X-D3(BJ)_Å": "Ga 0.000 0.000 0.000; C -1.303 1.445 -0.280; H -2.226 1.120 -0.780; H -1.567 1.906 0.684; H -0.845 2.229 -0.906; C 1.217 -0.036 1.541; H 1.782 0.908 1.609; H 0.642 -0.137 2.476; H 1.933 -0.869 1.483; C -0.724 -0.270 -3.480; C -0.878 -1.600 -2.738; C -2.310 -1.777 -2.224; C -0.516 -2.761 -3.673; S 0.316 -1.707 -1.342; H -0.989 0.582 -2.838; H 0.312 -0.134 -3.825; H -1.389 -0.249 -4.360; H -2.592 -0.964 -1.538; H -2.416 -2.730 -1.685; H -3.020 -1.772 -3.067; H -1.199 -2.773 -4.539; H 0.515 -2.660 -4.045; H -0.599 -3.727 -3.152", "run_times": ["ωB97X-D3(BJ) relaxations of a neutral species, with its vibrations, and its single points in four functionals and with spin–orbit coupling, and its ions at that structure, its Hartree–Fock orbitals and its dipole in small fields, in PySCF (23 atoms): 1,296 s on 8 vCPUs (AMD EPYC).", "ωB97X-D3(BJ) single points of a neutral and its cation, with the neutral's Hartree–Fock orbitals and G0W0 levels, in PySCF (23 atoms): 283 s on 8 vCPUs (AMD EPYC)."]}